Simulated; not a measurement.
{"formula": "CsBC3ClF9", "space_group": "P2_13", "property": "electric field gradients and quadrupole couplings", "method": {"name": "r²SCAN", "program": "dft", "known_error": "In our tests on 74 crystals, 83 quadrupole couplings of various elements lay typically 10% from the measured ones, and within 25% four times in five, though small ones can be far off."}, "notes": ["The gradients are for atoms at rest. Vzz is the tensor's principal value of largest size. A coupling is the size of eQVzz/h, for the isotope's tabulated quadrupole moment Q (Stone, IAEA, INDC(NDS)-0833, 2021). A site's number counts its element's sites in the structure's order.", "The remaining notes are on the crystal's structure and ground state.", "The gap of a halide in r²SCAN is typically 25 to 35% too narrow, by our tests."], "values": {"sites": {"Cs": {"Vzz_1e21_V_per_m2": 0.134, "asymmetry": 0.0, "isotope": "133Cs", "quadrupole_coupling_size_MHz": 0.011, "highest_NQR_line_MHz": 0.002}, "B": {"Vzz_1e21_V_per_m2": 1.75, "asymmetry": 0.0, "isotope": "11B", "quadrupole_coupling_size_MHz": 1.72, "highest_NQR_line_MHz": 0.861}, "C": {"Vzz_1e21_V_per_m2": -5.59, "asymmetry": 0.01}, "Cl": {"Vzz_1e21_V_per_m2": 21.4, "asymmetry": 0.0, "Vzz_axis": "along ⟨111⟩ (towards a neighbouring B)", "isotope": "35Cl", "quadrupole_coupling_size_MHz": 42.4, "highest_NQR_line_MHz": 21.2}, "F1": {"Vzz_1e21_V_per_m2": 26.6, "asymmetry": 0.04}, "F2": {"Vzz_1e21_V_per_m2": 26.5, "asymmetry": 0.07}, "F3": {"Vzz_1e21_V_per_m2": 26.6, "asymmetry": 0.03}}}, "structure": {"cell": {"a": 9.706}, "sites": [["Cs", "4a", 0.0551, 0.0551, 0.0551], ["B", "4a", 0.508, 0.508, 0.508], ["C", "12b", 0.0097, 0.9289, 0.6473], ["Cl", "4a", 0.6198, 0.6198, 0.6198], ["F", "12b", 0.0131, 0.7418, 0.9497], ["F", "12b", 0.0582, 0.3065, 0.8432], ["F", "12b", 0.0961, 0.1969, 0.3614]], "relaxed_in": "r²SCAN", "starting_structure": "a measured one from the Crystallography Open Database"}, "ground_state": {"method": "r²SCAN", "program": "dft", "energy_above_hull_meV_per_atom": 345, "magnetic_order": "none"}, "notes_on_the_results": {"notes": ["Among the atoms of Cl, Vzz lies along 4 different directions.", "By Löwdin's projections, Cl's p orbital along the axis of Vzz holds 1.48 electrons, and the two across it 1.89 each on average. These counts move charge from anions to cations, so they compare only between sites with like neighbours, and to about 0.03 electron. In our tests such counts followed large changes of a gradient, but not always those of about 10%."]}, "run_times": {"this_property": ["r²SCAN single point with electric field gradients (60 atoms, 54 k-points): 19 s on 16 vCPUs (AMD EPYC).", "r²SCAN single point (60 atoms, 54 k-points): 39 s on 16 vCPUs (AMD EPYC).", "Together these used 15 vCPU-minutes."]}}